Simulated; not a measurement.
{"property": "formation energy and charge levels of a defect in a 2D semiconductor or insulator", "host": "monolayer phosphorene (black phosphorus)", "formula": "P", "defect": "the atoms of NH₃ on a site of P", "symbol": "NH₃_P", "series": ["Groups on a site of P, in monolayer phosphorene, with what is put in changing", "Monolayers with NH₃ on the site of an atom, with the host changing"], "method": "Plane-wave PAW DFT in our DFT code, on a free-standing monolayer that repeats only in its plane, with no symmetry and no vibrations. r²SCAN+rVV10 made 104 rough relaxations in a cell of 48 sites at one k-point, from different sites, remade bonds, random moves and net spins, and from the lowest neutral shapes among 120 relaxations in a learned potential. The search had no starts from the learned potential PET-MAD. In 3,051 other cases its starts gave a neutral form over 0.1 eV (4% of a typical gap) below the other first starts' in 1.0%, and such a form of another defect in 2.4%. That test covered only neutral states. r²SCAN+rVV10 relaxed the lowest few at each charge in the main cell of 144 sites at Γ, and HSE06, which has no dispersion here, relaxed the lowest few of those, and each charge's shape at the next. r²SCAN+rVV10 also tried HSE06's lowest. rev-vdW-DF2 relaxed only r²SCAN+rVV10's lowest, or failing that HSE06's. Each of these three functionals has its own lattice, which is held. Forces were brought under 0.025 eV/Å. The charges from −2 to +2 were tried. The screened hybrid is a single point on HSE06's structure. It is r²SCAN with a share of exact exchange that follows the sheet's calculated screening, from 7% at short range to 100% at long range. Spin–orbit coupling is only in the values that name it, which are single points with any moment along the normal. Each listed charge's lowest state in the main cell was tested by our DFT code's search for lower electronic states. A charged cell is corrected to a lone defect by our own form of the dielectric-slab correction (after Komsa and others, Phys. Rev. X 4, 031044), with r²SCAN+rVV10's static polarisabilities and the far atoms' potentials. The large cell has 256 sites.", "lab_check_and_known_error": "This kind missed its lab check for levels, sites and ionisation energies, and passed it for the type of doping. The levels were measured by tunnelling in Mo and W dichalcogenides on substrates, while these sheets are free, and are themselves uncertain by 0.1 to 0.35 eV. With spin–orbit shifts added, HSE06's one-electron levels missed 21 measured depths by 0.30 eV on average (14% of the gap, against a mark of 10%), mostly by being shallower, and ordered 87% of clearly different pairs rightly. Its charge transition levels missed 12 by 0.29 eV (15%), the screened hybrid's by 0.27 (14%), and both ordered only 55% rightly. HSE06 had the measured type of doping in 24 of 26 cases, and the site, shape or spin in 10 of 14, some of them measured on thicker crystals, and two hosts' ionisation energies missed by 3% on average. Before doubtful measurements were set aside those were 25 of 29, 10 of 15 and, for three hosts, 6%. No formation energy was checked against a measurement. In r²SCAN+rVV10, and mostly in Mo and W dichalcogenides, a cell about twice as large moved formation energies and levels by 0.02 eV on average (under 1% of the mean energy or gap), though a shallow carrier's can move by 0.2. In that functional VASP repeated 49 formation energies to 0.02 eV on average (0.7% of their mean size), and 99 levels to under 0.01 eV (0.3% of the gap). In 59 cases from across this kind, a search with three times the starts found an HSE06 state that was over 0.1 eV lower (4% of a typical gap) at 10 of 195 charges, by up to 0.85 eV, though at none in a Mo or W dichalcogenide.", "definitions": "A defect counts as named while its guests stay near their sites and no other atom leaves its own by most of a bond. Other defects of the same atoms, such as swaps, weren't searched in full. Charge transition levels are thermodynamic, between the lowest shapes and spins found at each charge, and include the weakly screened energy of charging a sheet in vacuum. Of the band gaps, only the screened hybrid's and G₀W₀'s have that energy too, so a level just beyond another method's edge (a negative depth) can be inside a free sheet's gap. The screened hybrid's depths can be a few tenths of an eV too large, as its gap is mostly wider than G₀W₀'s and lacks spin–orbit coupling. A substrate or a dielectric would narrow the gap, and make donors and acceptors shallower. A carrier spreads over the cell if its mean weight on the outer half of the atoms is over 60% of that on all. A charge that is only such a carrier isn't counted, and a method that doesn't hold a charge has no value for its levels. A defect that is positive at mid-gap acts as a donor, and one that is negative as an acceptor, while a neutral one may still be a deep trap. There two charges are given where a level lies within 0.1 eV, and a neutral defect's spread carrier counts as given up. The screening length is 2π times the in-plane polarisability. One-electron levels are Kohn–Sham eigenvalues above that method's valence band, aligned by the far atoms with no charge correction. They're among the ten bands on either side of the last filled one, less those that spread over the cell. Without spin or spin–orbit coupling each holds two electrons. HSE06's solid reservoirs have r²SCAN+rVV10's cells, which are scaled to its own minimum unless they hold layers, chains or molecules. In a limit that is rich in one of the host's elements, the monolayer sets the other's, and no further compound is considered. A method in which the monolayer is unstable against its elements has no such limits. Heights count from the bent sheet, and nearest atoms are in Å from the defect's middle, with z along the normal. Moments are Hirshfeld's. A small v is a vacancy.", "notes": ["In HSE06 and r²SCAN+rVV10 neutral NH₃_P is metastable, since the same atoms are lower as another defect, which is described at the end. No barrier between them was calculated, and no other neutral value is of that form.", "NH₃_P(+1) is counted, in r²SCAN+rVV10 and the runs that start from it, with another shape. There: One N lies 1.28 Å outwards and 1.06 Å sideways from a site of P, with 2 H at 1.01 Å and 1 P at 1.68 Å. From it, that site's other neighbours are 2 P at 3.12 and 4.19 Å. One H lies 1.02 Å outwards and 0.62 Å sideways from a site of P, with 1 N at 1.01 Å. One H lies 0.61 Å inwards and 0.88 Å sideways from a site of P, with 1 P at 1.43 Å. One H lies 1.85 Å outwards and 1.15 Å sideways from a site of P, with 1 N at 1.01 Å. The sheet bends by 0.3 Å across the cell.", "At the charge +2, r²SCAN+rVV10 didn't hold a further hole at the defect.", "At the charge -2, r²SCAN+rVV10 didn't hold a further electron at the defect.", "In the screened hybrid the charge +1 is stable over less than 0.15 eV, which is within the method's error."], "host_values": {"lattice_constants_Å": {"HSE06": [3.284, 4.583], "r²SCAN+rVV10": [3.288, 4.587], "rev-vdW-DF2": [3.309, 4.541]}, "bonds_in_HSE06_Å": {"P–P": [2.2, 2.23]}, "band_gap_eV": {"HSE06": 1.6, "screened hybrid": 2.15, "r²SCAN+rVV10": 1.03, "rev-vdW-DF2": 0.78, "r²SCAN+rVV10 with spin–orbit coupling": 1.03, "G₀W₀ from r²SCAN, on HSE06's structure": 2.18}, "valence_band_from_the_vacuum_eV": {"HSE06": -5.46, "screened hybrid": -5.76, "r²SCAN+rVV10": -5.2, "rev-vdW-DF2": -5.16, "r²SCAN+rVV10 with spin–orbit coupling": -5.2}, "static_screening_length_in_r²SCAN+rVV10_Å": 32.4}, "formation_energy_when_neutral_eV": {"caution": "Some of these results are doubtful; see the notes after them.", "from N₂ gas, H₂ gas and black P": {"HSE06": 0.73, "r²SCAN+rVV10": 0.53, "rev-vdW-DF2": 0.59, "r²SCAN+rVV10 in the large cell": 0.55}, "with P from the monolayer itself": {"HSE06": 0.74, "r²SCAN+rVV10": 0.62, "rev-vdW-DF2": 0.69}, "notes_on_the_results": {"caution": ["At the charge 0 the same atoms were 0.3 eV lower as another defect, in HSE06, which isn't counted."]}}, "charge_with_the_Fermi_level_at_mid_gap": {"HSE06": "0", "screened hybrid": "0", "r²SCAN+rVV10": "0", "rev-vdW-DF2": "0"}, "charges_stable_within_the_gap": {"HSE06": [0, -1], "screened hybrid": [1, 0, -1]}, "charge_transition_levels": [{"transition": "(+1/0)", "caution": "Some of these results are doubtful; see the notes after them.", "from_the_vacuum_eV": {"HSE06": -5.55, "screened hybrid": -5.64, "r²SCAN+rVV10": -5.54, "rev-vdW-DF2": -5.43, "r²SCAN+rVV10 with spin–orbit coupling": -5.54, "r²SCAN+rVV10 in the large cell": -5.52}, "above_the_valence_band_eV": {"HSE06": -0.09, "screened hybrid": 0.12, "r²SCAN+rVV10": -0.34, "rev-vdW-DF2": -0.27, "r²SCAN+rVV10 with spin–orbit coupling": -0.34, "r²SCAN+rVV10 in the large cell": -0.32}, "below_the_conduction_band_eV": {"HSE06": 1.68, "screened hybrid": 2.03, "r²SCAN+rVV10": 1.37, "rev-vdW-DF2": 1.06, "r²SCAN+rVV10 with spin–orbit coupling": 1.37, "r²SCAN+rVV10 in the large cell": 1.35}, "notes_on_the_results": {"caution": ["At the charge +1, r²SCAN+rVV10 has another shape or spin than HSE06, and rev-vdW-DF2 starts from that. At the charge 0 the same atoms were 0.3 eV lower as another defect, in HSE06, which isn't counted."]}}, {"transition": "(0/-1)", "caution": "Some of these results are doubtful; see the notes after them.", "from_the_vacuum_eV": {"HSE06": -4.3, "screened hybrid": -4.32, "r²SCAN+rVV10": -4.32, "rev-vdW-DF2": -4.38, "r²SCAN+rVV10 with spin–orbit coupling": -4.31, "r²SCAN+rVV10 in the large cell": -4.33}, "above_the_valence_band_eV": {"HSE06": 1.16, "screened hybrid": 1.44, "r²SCAN+rVV10": 0.88, "rev-vdW-DF2": 0.77, "r²SCAN+rVV10 with spin–orbit coupling": 0.88, "r²SCAN+rVV10 in the large cell": 0.87}, "below_the_conduction_band_eV": {"HSE06": 0.44, "screened hybrid": 0.71, "r²SCAN+rVV10": 0.15, "rev-vdW-DF2": 0.01, "r²SCAN+rVV10 with spin–orbit coupling": 0.15, "r²SCAN+rVV10 in the large cell": 0.16}, "notes_on_the_results": {"caution": ["At the charge 0 the same atoms were 0.3 eV lower as another defect, in HSE06, which isn't counted."]}}], "agreement_of_the_methods": "HSE06, r²SCAN+rVV10 and rev-vdW-DF2 agree on the sign of the formation energy from the elements, and span 0.20 eV, or 27% of the largest. HSE06, screened hybrid, r²SCAN+rVV10 and rev-vdW-DF2 agree on its charge at mid-gap. From the vacuum, the 4 functionals' (+1/0) levels span 0.21 eV, or 13% of HSE06's gap. From the vacuum, the 4 functionals' (0/-1) levels span 0.08 eV, or 5% of HSE06's gap.", "states": [{"charge": 1, "method": "HSE06", "net_spin_μB": 0, "structure": "One N lies 0.29 Å outwards and 0.64 Å sideways from a site of P, with 2 H at 1.02 Å and 2 P at 1.91 Å. From it, that site's other neighbours are 1 P at 3.74 Å. One H lies 1.25 Å outwards and 0.22 Å sideways from a site of P, with 1 N at 1.02 Å. One H lies 1.93 Å inwards and 0.21 Å sideways from a site of P, with 1 P at 1.42 Å. One H lies 0.31 Å inwards and 0.15 Å sideways from a site of P, with 1 N at 1.02 Å. The sheet bends by 0.4 Å across the cell.", "Bader_charges_e": ["N -1.41", "H +0.45", "H -0.54", "H +0.43"], "one_electron_levels_in_the_gap_eV": {"HSE06": ["1.35: empty, 87% on P, 7% on H, 6% on N"], "r²SCAN+rVV10 with spin–orbit coupling": ["0.13 (×2): empty"]}, "charge_correction_eV": 0.63, "nearest_atoms": ["N 0.00 0.51 1.14", "H 0.00 0.10 2.07", "H 0.00 -0.34 -1.15", "H 0.00 -0.27 0.48", "P 0.00 -1.41 -2.07", "P -1.64 1.48 1.04", "P 1.64 1.48 1.04", "P -1.76 -2.60 -1.44", "P 1.76 -2.60 -1.44", "P -1.57 2.23 -1.05", "P 1.57 2.23 -1.05", "P 3.13 -0.17 0.85", "P -3.13 -0.17 0.85", "P -3.22 -0.94 -1.28", "P 3.22 -0.94 -1.28", "P 1.59 -3.21 0.70", "P -1.59 -3.21 0.70"], "next_states_found": [{"higher_by_eV": {"HSE06": 0.08}, "net_spin_μB": 0, "structure": "One N lies 0.37 Å outwards and 0.98 Å sideways from a site of P, with 1 H at 1.02 Å and 2 P at 1.75 Å. From it, that site's other neighbours are 1 P at 3.41 Å. One H lies 0.76 Å beyond the sheet's outer plane of atoms, in line with a site of P on the sheet's far side along the normal, with 1 P at 1.41 Å. One H lies 0.94 Å inwards and 0.58 Å sideways from a site of P, with 1 P at 1.42 Å. One H lies 1.35 Å outwards and 0.62 Å sideways from a site of P, with 1 N at 1.02 Å. The sheet bends by 0.3 Å across the cell."}, {"higher_by_eV": {"HSE06": 0.21}, "net_spin_μB": 0, "structure": "One N lies 1.33 Å outwards and 1.15 Å sideways from a site of P, with 2 H at 1.01 Å and 1 P at 1.67 Å. From it, that site's other neighbours are 2 P at 3.14 and 4.34 Å. One H lies 1.12 Å outwards and 0.56 Å sideways from a site of P, with 1 N at 1.01 Å. One H lies 0.57 Å inwards and 0.87 Å sideways from a site of P, with 1 P at 1.43 Å. One H lies 1.95 Å outwards and 1.30 Å sideways from a site of P, with 1 N at 1.01 Å. The sheet bends by 0.3 Å across the cell."}]}, {"charge": 0, "method": "HSE06", "net_spin_μB": 1, "structure": "One N lies 1.33 Å outwards and 1.12 Å sideways from a site of P, with 2 H at 1.01 Å and 1 P at 1.67 Å. From it, that site's other neighbours are 2 P at 3.16 and 4.24 Å. One H lies 1.09 Å outwards and 0.61 Å sideways from a site of P, with 1 N at 1.01 Å. One H lies 0.49 Å inwards and 0.92 Å sideways from a site of P, with 1 P at 1.42 Å. One H lies 1.87 Å outwards and 1.21 Å sideways from a site of P, with 1 N at 1.01 Å. The sheet bends by 0.3 Å across the cell.", "largest_moments_μB": ["P 0.47", "P 0.10", "P 0.09"], "Bader_charges_e": ["N -1.51", "H +0.41", "H -0.46", "H +0.42"], "one_electron_levels_in_the_gap_eV": {"HSE06": ["0.99: down, empty, 94% on P, 6% on H"], "r²SCAN+rVV10 with spin–orbit coupling": ["0.53: empty"]}, "nearest_atoms": ["N 0.71 0.25 2.52", "H 0.39 -0.66 2.21", "H -0.94 0.09 0.60", "H 0.02 0.76 3.04", "P -1.93 1.03 0.98", "P 1.85 1.16 1.69", "P -0.17 -1.41 -1.28", "P -1.86 1.93 -1.04", "P -3.51 -0.48 0.92", "P 3.24 -0.48 1.24", "P 1.40 1.70 -0.53", "P 1.45 -3.56 1.07", "P -3.44 -1.31 -1.15"], "next_states_found": [{"higher_by_eV": {"HSE06": 0.11}, "net_spin_μB": 1, "structure": "One N lies 0.97 Å outwards and 0.87 Å sideways from a site of P, with 2 H at 1.01 Å and 1 P at 1.70 Å. From it, that site's other neighbours are 2 P at 2.95 and 3.75 Å. One H lies 1.82 Å outwards and 0.93 Å sideways from a site of P, with 1 N at 1.01 Å. One H lies 0.96 Å inwards and 0.49 Å sideways from a site of P, with 1 P at 1.42 Å. One H lies 1.02 Å outwards and 0.87 Å sideways from a site of P, with 1 N at 1.01 Å. The sheet bends by 0.3 Å across the cell."}]}, {"charge": -1, "method": "HSE06", "net_spin_μB": 0, "structure": "One N lies 1.21 Å outwards and 1.07 Å sideways from a site of P, with 2 H at 1.02 Å and 1 P at 1.67 Å. From it, that site's other neighbours are 2 P at 3.21 and 3.55 Å. One H lies 0.79 Å outwards and 0.56 Å sideways from a site of P, with 1 N at 1.02 Å. One H lies 0.38 Å inwards and 1.05 Å sideways from a site of P, with 1 P at 1.42 Å. One H lies 1.74 Å outwards and 1.11 Å sideways from a site of P, with 1 N at 1.01 Å. The sheet bends by 0.3 Å across the cell.", "Bader_charges_e": ["N -1.52", "H +0.42", "H -0.43", "H +0.40"], "one_electron_levels_in_the_gap_eV": {"HSE06": ["0.55: filled, 93% on P, 6% on H"], "r²SCAN+rVV10 with spin–orbit coupling": ["0.52 (×2): filled"]}, "charge_correction_eV": 0.59, "nearest_atoms": ["N 0.69 0.06 2.43", "H 0.32 -0.76 1.96", "H -1.01 0.13 0.78", "H 0.00 0.57 2.96", "P -2.04 1.06 1.08", "P 1.83 1.01 1.66", "P -0.14 -1.41 -0.69", "P -1.90 1.86 -0.97", "P -3.55 -0.52 0.99", "P 3.23 -0.60 1.16", "P 1.39 1.62 -0.54", "P 1.50 -3.64 0.95", "P -3.43 -1.34 -1.09"], "next_states_found": [{"higher_by_eV": {"HSE06": 0.0}, "net_spin_μB": 0, "structure": "One N lies 1.39 Å outwards and 1.17 Å sideways from a site of P, with 2 H at 1.01 Å and 1 P at 1.68 Å. From it, that site's other neighbours are 2 P at 3.11 and 4.26 Å. One H lies 1.86 Å outwards and 1.37 Å sideways from a site of P, with 1 N at 1.01 Å. One H lies 0.97 Å inwards and 0.47 Å sideways from a site of P, with 1 P at 1.42 Å. One H lies 1.00 Å outwards and 0.38 Å sideways from a site of P, with 1 N at 1.01 Å. The sheet bends by 0.3 Å across the cell."}]}], "lowest_neutral_shapes_of_the_search": [{"method": "r²SCAN+rVV10, roughly, in the small cell", "above_the_lowest_eV": 0.0, "net_spin_μB": 1, "structure": "One N lies 1.29 Å outwards and 1.09 Å sideways from a site of P, with 2 H at 1.01 Å and 1 P at 1.68 Å. From it, that site's other neighbours are 2 P at 3.11 and 4.22 Å. One H lies 1.02 Å outwards and 0.59 Å sideways from a site of P, with 1 N at 1.01 Å. One H lies 0.60 Å inwards and 0.90 Å sideways from a site of P, with 1 P at 1.43 Å. One H lies 1.81 Å outwards and 1.20 Å sideways from a site of P, with 1 N at 1.01 Å. The sheet bends by 0.2 Å across the cell."}, {"method": "r²SCAN+rVV10, roughly, in the small cell", "above_the_lowest_eV": 0.11, "net_spin_μB": 1, "structure": "One N lies 0.90 Å outwards and 0.83 Å sideways from a site of P, with 2 H at 1.02 Å and 1 P at 1.71 Å. From it, that site's other neighbours are 2 P at 2.87 and 3.71 Å. One H lies 1.74 Å outwards and 0.92 Å sideways from a site of P, with 1 N at 1.01 Å. One H lies 1.01 Å inwards and 0.49 Å sideways from a site of P, with 1 P at 1.42 Å. One H lies 0.98 Å outwards and 0.86 Å sideways from a site of P, with 1 N at 1.02 Å. The sheet bends by 0.2 Å across the cell."}, {"method": "r²SCAN+rVV10, roughly, in the small cell", "above_the_lowest_eV": 0.35, "net_spin_μB": 1, "structure": "One N lies 0.14 Å outwards and 0.87 Å sideways from a site of P, with 2 H at 1.02 Å and 1 P at 1.70 Å. From it, that site's other neighbours are 2 P at 3.23 and 3.34 Å. One H lies 0.62 Å outwards and 0.93 Å sideways from a site of P, with 1 N at 1.01 Å. One H lies 0.21 Å outwards and 1.35 Å sideways from a site of P, with 1 P at 1.41 Å. One H lies 0.68 Å beyond the sheet's outer plane of atoms, leaning from its nearest atom, with 1 N at 1.02 Å. The sheet bends by 0.2 Å across the cell."}, {"method": "r²SCAN+rVV10, roughly, in the small cell", "above_the_lowest_eV": 0.35, "net_spin_μB": 1, "structure": "One P lies 0.99 Å inwards and 0.21 Å sideways from a site of P, with 1 N at 1.69 Å and 3 P at 2.27, 2.34 and 2.55 Å. One N lies 0.56 Å outwards and 0.89 Å sideways from a site of P, with 2 H at 1.02 Å and 1 P at 1.69 Å. From it, that site's other neighbours are 2 P at 2.88 and 3.46 Å. One H lies 1.15 Å outwards and 1.20 Å sideways from a site of P, with 1 N at 1.01 Å. One H lies 0.49 Å outwards and 1.38 Å sideways from a site of P, with 1 P at 1.41 Å. One H lies 0.90 Å beyond the sheet's outer plane of atoms, leaning from its nearest atom, with 1 N at 1.02 Å. Those two sites are 2.26 Å apart. The sheet bends by 0.3 Å across the cell."}], "the_same_neutral_atoms_as_another_defect": {"lower_by_eV": {"HSE06": 0.27, "r²SCAN+rVV10": 0.25}, "method": "HSE06", "net_spin_μB": 1, "structure": "One N lies 1.39 Å beyond the sheet's outer plane of atoms, bridging two atoms, with 2 H at 1.01 Å and 1 P at 1.68 Å. One H lies 1.49 Å beyond the sheet's outer plane of atoms, leaning from its nearest atom, with 1 N at 1.01 Å. One H lies 1.79 Å beyond the sheet's outer plane of atoms, leaning from its nearest atom, with 1 N at 1.01 Å. One H lies 0.10 Å outwards and 0.97 Å sideways from a site of P, with 1 P at 1.42 Å. From it, that site's other neighbours are 2 P at 2.42 and 3.03 Å. The sheet bends by 0.2 Å across the cell."}, "run_times": ["r²SCAN+rVV10 single point in our DFT code (48 atoms): 12 s on 4 vCPUs (AMD EPYC).", "r²SCAN+rVV10 rough relaxations of the search, up to eight in turn, in our DFT code, 18 runs (51 atoms): 99 to 5,518 s each on 4 vCPUs (AMD EPYC 9755).", "relaxations with a learned potential, and not DFT (51 atoms): 15 s on one shared H100.", "r²SCAN+rVV10 single point in our DFT code, 5 runs (144 to 147 atoms): 41 to 331 s each on 16 vCPUs (AMD EPYC, AMD EPYC 9755).", "r²SCAN+rVV10 relaxation in our DFT code, 20 runs (147 atoms): 281 to 1,399 s each on 16 vCPUs (AMD EPYC 9755, Intel Xeon 6975P-C).", "HSE06 single point in our DFT code (144 atoms): 12 s on one H200.", "HSE06 relaxation in our DFT code, 12 runs (147 atoms): 15 to 53 s each on one H100.", "r²SCAN+rVV10 search for a lower electronic state in our DFT code, 3 runs (147 atoms): 390 to 688 s each on 16 vCPUs (AMD EPYC 9755).", "HSE06 search for a lower electronic state in our DFT code, 6 runs (147 atoms): 37 to 45 s each on one H100.", "r²SCAN+rVV10 search for a lower electronic state in our DFT code, in which at least one calculation stopped for want of memory, 2 runs (147 atoms): 318 to 328 s each on 16 vCPUs (AMD EPYC 9755).", "r²SCAN+rVV10 search for a lower electronic state in our DFT code, 2 runs (147 atoms): 16 to 32 s each on one H100.", "screened hybrid single point in our DFT code (144 atoms): 36 s on one H200.", "screened hybrid single point with a search for a lower electronic state in our DFT code, 3 runs (147 atoms): 48 to 128 s each on one H100.", "rev-vdW-DF2 single point in our DFT code (144 atoms): 42 s on 16 vCPUs (AMD EPYC).", "rev-vdW-DF2 relaxation with a search for a lower electronic state in our DFT code, 3 runs (147 atoms): 273 to 503 s each on 16 vCPUs (AMD EPYC 9755).", "r²SCAN+rVV10 spin–orbit single point in our DFT code (144 atoms): 17 s on one H200.", "r²SCAN+rVV10 spin–orbit single point with a search for a lower electronic state in our DFT code, 3 runs (147 atoms): 13 to 32 s each on one H100.", "r²SCAN+rVV10 single point in our DFT code (256 atoms): 12 s on one H200.", "r²SCAN+rVV10 relaxation in our DFT code, 3 runs (259 atoms): 28 to 43 s each on one H100."]}